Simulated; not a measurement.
{"property": "capture of carriers at a defect's level", "host": "α-Al₂O₃", "formula": "Al2O3", "space_group": "R-3c", "defect": "N on a site of O next to Zn on a site of Al", "symbol": "N_O–Zn_Al", "level": "(+1/0)", "series": ["Capture at the levels of N_O–Zn_Al in α-Al₂O₃", "Capture at the (+1/0) level of N_O in α-Al₂O₃, alone and with a neighbouring defect", "Capture at the (+1/0) level of Zn_Al in α-Al₂O₃, alone and with a neighbouring defect"], "method": "Every value is calculated by DFT, and not measured, in our plane-wave PAW DFT code. Each is under its method's name: the screened hybrid HSE06; DD-r²SCAN, which is r²SCAN with a share of 1/ε∞ = 0.322 of unscreened exact exchange; the middle-range hybrid HISS; or plain r²SCAN, whose gap is too narrow. The cell has 190 sites, on r²SCAN's lattice, with one mean-value k-point and smooth cutoffs centred on 510 eV (HSE06 and HISS) and 540 eV (DD-r²SCAN and r²SCAN). Each charge's start came from a search of many sites, shapes and spins in r²SCAN and HSE06, on an earlier build. HSE06 relaxed those starts. To find two states that a downhill path joins, one charge's structure is then given the other charge and relaxed. Each method relaxed both states at those spins, and followed each along the line through the minima, with closed shells kept unpolarised. Lower electronic states were searched for at both minima's structures, and not at the other points. The points take a looser SCF tolerance than the default, which moved a test's energy by under 0.2 meV. Where the carrier leaves its orbital on the defect, the difference of the two curves is extended as a straight line. Levels have Kumagai and Oba's correction (Phys. Rev. B 89, 195205), and count from that method's own band edges. The ions beyond the cell are added, as a second vibration that a point charge displaces, to the relaxation energies, Huang–Rhys factors, light, barriers and cross-sections. Cross-sections follow Alkauskas, Yan and Van de Walle (Phys. Rev. B 90, 075202), on each method's anharmonic curves. All take HSE06's electron–phonon coupling with the bands within 26 meV of the edge, uncorrected for the cell's charge, and a point charge's Sommerfeld factor at HSE06's harmonic mean mass. That analysis is by our own code. There is no spin–orbit coupling, dispersion term, vibrational entropy or narrowing of the gap by vibrations.", "lab_check": {"result": "This kind missed most of the marks that were set before it was compared with measurements. Only its levels passed. The figures are HSE06's, mostly for Si, Ge and GaN, and no gate oxide or silicon nitride was checked.", "levels": "Passed in HSE06 and DD-r²SCAN, and missed in the other two. 55 of 57 were found, and missed by 0.13 eV on average (10% of the gap), and by up to 0.67. DD-r²SCAN's missed by 0.13, HISS's by 0.18 and r²SCAN's by 0.28. Differences within a host missed by 0.14 eV, which is 90% of their mean size, though those over 0.2 eV had the right sign in 93% of pairs. The only three in oxides (Ga₂O₃ and ZnO) were all about 0.4 eV too shallow (34 to 71% of their depth). HSE06's gaps of GaN and AlN are 8% too narrow, and the other hybrids' 5 to 16% too wide. Oxides' gaps may be further off.", "relaxation_energies": "Missed. 20 were too large by 0.17 eV on average (53% of the measured mean), as an offset and not a factor, and the other hybrids' were larger still. In GaN about 0.07 eV of that comes from how the measured ones are defined. Changes within a host were good to 28%, and those over 0.1 eV had the right sign in 96% of pairs. Ten phonon energies were 37% too low, largely as they leave out the ions beyond the cell.", "light": "Missed. All 16 energies were too low, by 0.45 eV on average (17%; DD-r²SCAN's missed by 12% and HISS's by 11%) and by up to 1.3 in ZnO, though changes over 0.2 eV within a host all had the right sign. Ten widths in GaN were within 11% on average, but their order was unreliable.", "cross_sections": "Missed badly. 30 of 44 got a value. The 16 that release under three times their relaxation energy were off by a median factor of 10, and by up to 10⁵. The other 14 were off by a median factor of about 6,000, and by up to 10¹⁰ or more, nearly all too low, as were all 7 at attractive centres.", "barriers": "Missed. The cross-sections' own had a value for only 11, which missed by 0.02 eV on average, or as much as their size. Of the 16 classical barriers on the curves, 8 were under 0.1 eV, and the rest were 0.12 to 2.3 eV. So a high barrier or a small cross-section here doesn't show that the real capture is slow."}, "known_error": "A random sample, of 69 levels of 25 defects, was repeated in HSE06 in a cell about twice as large, at one k-point. In gaps over 2 eV the levels moved by 0.3% of the gap on average, the relaxation energies by 1.5% of their mean and the barriers by 5% of theirs. In narrower gaps those were 1.3%, 7% and 27%, the last mostly in a few cases. Cross-sections typically moved under twofold, but at worst by over 10⁵ (in Ge). By the later, fuller set of those repeats, about one in nine distances between the minima, and one in seven Huang–Rhys factors, moved by 10% or more. Searching 26 crossings in all coordinates changed their barriers by about 20% of their mean, and lowered 5 by over 0.1 eV. In a small cell, VASP's HSE06 repeated 172 sums of the two relaxation energies to 0.3% of their mean in the wider gaps, and to 0.5% in the narrower. In one more it ended in another electronic state, and was 55% higher. A barrier that rests on an extended curve is rough. Searching 61 defects again, with three times the random moves, found a lower state at 7 of their 183 stable charges (4%).", "definitions": "Q is the mass-weighted distance along the straight line from the higher charge's minimum (x = 0) to the lower's (x = 1). A charge's relaxation energy is its energy at the other's structure above its own minimum. Its phonon energy is from the cell's curvature along Q about that minimum, and its Huang–Rhys factor counts the phonons in its relaxation. A barrier on the curves is the least classical energy at which the two states meet, with the carrier at its band's edge. Tunnelling or a crossing off the line can make a real activation energy far lower, and a repulsive centre's field adds to it. Marcus's is (released − λ)²/4λ, for the mean relaxation energy λ, where the two are within twofold. A capture is inverted if it releases more than the final charge's relaxation energy. Light's energies are vertical ones, between the level and that band's edge. They're given where they lie in the gap and both charges keep the carrier on the defect, and don't show that it glows. A width is at half height, for a Gaussian. It takes one vibration along the line for all those in the cell, and so is narrower than they would give wherever soft and stiff ones both take part. A cross-section is for direct capture by many phonons alone, into one final structure, and is the coefficient over √(3kT/m), with the density-of-states mass. It leaves out capture through excited or hydrogen-like states, other vibrations, Auger capture and light, so a real one can be far larger. The carrier is taken to be in its band, though many oxides trap holes by themselves. A host's atom between the sites, with an empty site beside it, has sometimes just swung aside by about 1 Å, with its bonds whole. A small v is a vacancy.", "notes_with_values_in_HSE06_unless_they_name_another_method": ["Some of these results are doubtful; see the notes after them."], "band_gap_eV": {"HSE06": 8.11, "DD-r²SCAN": 10.15, "HISS": 9.45, "r²SCAN": 7.15}, "level_above_valence_band_eV": {"HSE06": 1.55, "DD-r²SCAN": 2.34, "HISS": 2.07, "r²SCAN": 0.46}, "distance_between_the_minima_u½Å": {"HSE06": 5.16, "DD-r²SCAN": 5.13, "HISS": 5.18, "r²SCAN": 5.03}, "longest_move_of_an_atom_Å": {"HSE06": 0.87, "DD-r²SCAN": 0.87, "HISS": 0.88, "r²SCAN": 0.85}, "part_of_each_relaxation_energy_from_ions_beyond_the_cell_eV": 0.39, "states": [{"charge": 1, "net_spin_μB": 1, "structure_in_HSE06": "One N lies 0.63 Å from a 4-fold site of O, with 1 O at 1.41 Å, 2 Al at 1.94 to 2.03 Å and 1 Zn at 2.22 Å. One Zn lies 0.36 Å from a 6-fold site of Al, with 5 O at 1.84 to 2.34 Å and 1 N at 2.22 Å. Those two atoms are 2.22 Å apart. Of the host's other atoms, these have drawn apart: O–Al from 1.97 to 2.95 Å.", "relaxation_is_a_rough_one_from_an_extended_curve_in": "HSE06 and r²SCAN", "relaxation_energy_eV": {"HSE06": 2.6, "DD-r²SCAN": 2.08, "HISS": 2.28, "r²SCAN": 2.46}, "phonon_energy_meV": {"HSE06": 110, "DD-r²SCAN": 113, "HISS": 118, "r²SCAN": 92}, "Huang_Rhys_factor": {"HSE06": 24.0, "DD-r²SCAN": 19.0, "HISS": 20.0, "r²SCAN": 26.0}}, {"charge": 0, "net_spin_μB": 2, "structure_in_HSE06": "One N lies on a 4-fold site of O, with 3 Al at 1.90 to 2.24 Å and 1 Zn at 2.28 Å. One Zn lies on a 6-fold site of Al, with 5 O at 1.91 to 2.22 Å and 1 N at 2.28 Å. Those two atoms are 2.28 Å apart.", "relaxation_energy_eV": {"HSE06": 5.93, "DD-r²SCAN": 6.45, "HISS": 6.5, "r²SCAN": 5.84}, "phonon_energy_meV": {"HSE06": 50, "DD-r²SCAN": 51, "HISS": 51, "r²SCAN": 50}, "Huang_Rhys_factor": {"HSE06": 120.0, "DD-r²SCAN": 120.0, "HISS": 120.0, "r²SCAN": 110.0}}], "electron_capture": {"reaction": "N_O–Zn_Al(+1) + e⁻ → N_O–Zn_Al(0)", "centre": "attractive", "energy_released_eV": {"HSE06": 6.56, "DD-r²SCAN": 7.81, "HISS": 7.37, "r²SCAN": 6.69}, "barrier_rests_on_an_extended_curve_in": "HSE06, DD-r²SCAN, HISS and r²SCAN", "barrier_on_the_curves_eV": {"HSE06": 0.01, "DD-r²SCAN": "0.1 to 0.7, by where the extension begins", "HISS": "0.0 to 0.2, by where the extension begins", "r²SCAN": "0.1 to 0.3, by where the extension begins"}, "emitted_light_eV": {"HSE06": 0.63, "DD-r²SCAN": 1.36, "HISS": 0.87, "r²SCAN": 0.85}, "absorbed_light_that_frees_the_carrier_eV": {"DD-r²SCAN": 9.89}, "no_cross_section": "No usable electron–phonon coupling was obtained."}, "hole_capture": {"reaction": "N_O–Zn_Al(0) + h⁺ → N_O–Zn_Al(+1)", "centre": "neutral", "energy_released_eV": {"HSE06": 1.55, "DD-r²SCAN": 2.34, "HISS": 2.07, "r²SCAN": 0.46}, "barrier_rests_on_an_extended_curve_in": "DD-r²SCAN, HISS and r²SCAN", "barrier_on_the_curves_eV": {"HSE06": "not found, as the level stops moving", "DD-r²SCAN": "0.1 to 0.3, by where the extension begins"}, "emitted_light_eV": {"DD-r²SCAN": 0.26}, "absorbed_light_that_frees_the_carrier_eV": {"HSE06": 7.48, "DD-r²SCAN": 8.79, "HISS": 8.57, "r²SCAN": 6.3}, "doubts_on_the_cross_section": "The coupling was taken at a minimum beyond the stretch over which the curves follow one orbital, so it may be another orbital's.", "direct_multiphonon_cross_section_at_300_K_cm²": {"HISS": 1.5e-20, "r²SCAN": "under 1e-24"}, "in_HSE06": {"coupling_eV_per_u½Å": 0.0047, "coupling_taken_at": "N_O–Zn_Al(+1)", "Sommerfeld_factor_at_300_K": 1.0}}, "agreement_between_methods": {"the_level_lies": {"in the gap's lower half": "HSE06, DD-r²SCAN, HISS and r²SCAN"}, "the_electron's_capture_is": {"inverted": "HSE06, DD-r²SCAN, HISS and r²SCAN"}, "the_hole's_capture_is": {"not inverted": "HSE06, HISS and r²SCAN", "inverted": "DD-r²SCAN"}, "range_of_λ_among_the_hybrids_as_percent_of_its_mean": 3}, "atoms_in_HSE06": {"orbital_that_takes_the_carrier": "By Löwdin's projections at x = 0.5 and one k-point, which can make like atoms differ, it has 48% on O1 (mostly p) and 35% on N1 (mostly p), and 2% on the half of the atoms that is furthest from the defect.", "bonds_and_near_distances_that_change_most_Å_from_+1_to_0": ["O1–N1 1.410 → 2.857", "O1–Al6 2.948 → 1.923", "Al3–N1 2.603 → 2.236", "O1–Al5 2.165 → 1.927", "Al4–O1 1.988 → 1.820", "O4–Zn1 2.007 → 2.136"], "columns": "atom | place at x = 0, in Å from the defect's middle | move to x = 1, in Å | moments at x = 0 and 1, in μB | Bader charges likewise", "nearest_atoms": ["N1 | -0.92 0.30 -0.54 | 0.01 -0.42 -0.46 | 0.62 1.37 | -0.77 -1.06", "Zn1 | 0.92 -0.30 0.54 | -0.14 0.20 -0.01 | 0.04 0.07 | 1.37 1.38", "O1 | -0.47 1.09 0.54 | 0.42 0.43 0.63 | 0.13 0.03 | -0.99 -1.62", "O2 | 2.62 -0.20 1.21 | -0.06 0.01 0.00 | 0.01 0.01 | -1.61 -1.63", "O3 | -0.28 -1.60 1.26 | 0.02 0.01 -0.03 | 0.00 0.01 | -1.63 -1.63", "Al1 | -1.67 1.44 -1.92 | 0.02 -0.03 -0.01 | 0.02 0.05 | 2.57 2.58", "O4 | 1.52 -1.33 -1.07 | -0.04 0.00 0.01 | 0.02 0.07 | -1.64 -1.63", "Al2 | -1.69 -1.50 -0.01 | 0.01 -0.08 -0.04 | 0.01 0.04 | 2.58 2.58", "O5 | 1.51 1.24 -1.12 | -0.03 0.00 0.02 | 0.02 0.03 | -1.68 -1.67", "Al3 | 0.90 -0.02 -2.37 | -0.04 -0.01 0.01 | 0.02 0.05 | 2.58 2.58", "Al4 | -1.77 1.25 2.03 | 0.13 0.07 -0.02 | 0.01 0.00 | 2.58 2.59", "Al5 | 0.76 2.67 -0.29 | -0.01 -0.02 0.12 | 0.01 0.00 | 2.58 2.59", "Al6 | 0.82 2.78 2.58 | -0.08 -0.09 -0.10 | 0.00 0.00 | 2.57 2.59"]}, "curves_in_HSE06": {"columns": "x | Q in u½Å | the cell's energy in eV above its own minimum, of N_O–Zn_Al(+1) | of N_O–Zn_Al(0). Brackets mark a point that the curve leaves out, as one charge's electrons are changing their state there or before it, and a dash one that wasn't obtained.", "points": ["-0.22 | -1.12 | 2.673 | (8.723)", "-0.17 | -0.90 | 1.454 | (7.506)", "-0.12 | -0.64 | 0.618 | (6.643)", "-0.10 | -0.51 | 0.352 | (6.342)", "0.00 | 0.00 | 0.000 | (5.540)", "0.12 | 0.64 | 0.276 | 4.121", "0.25 | 1.29 | 0.780 | 2.761", "0.38 | 1.93 | 1.257 | 1.827", "0.50 | 2.58 | 1.567 | 1.188", "0.62 | 3.22 | 1.701 | 0.714", "0.75 | 3.87 | (1.543) | 0.350", "0.88 | 4.51 | (1.424) | 0.098", "1.00 | 5.16 | (1.439) | 0.000", "1.15 | 5.95 | (1.744) | 0.208", "1.25 | 6.46 | (2.221) | 0.651", "1.35 | 6.96 | – | 1.463", "1.44 | 7.42 | – | 2.675"]}, "host_crystal": {"primitive_cell_Å": ["-4.7596 0.0000 0.0000", "2.3798 -4.1219 0.0000", "-2.3798 1.3740 4.3321"], "supercell_matrix": [[-2, -3, -1], [0, 2, -1], [3, 0, -1]], "nearest_image_Å": 12.7, "means_over_directions_in_r²SCAN": {"optical_permittivity": 3.1, "static_permittivity": 10.1, "mean_longitudinal_optical_phonon_meV": 108}, "masses_of_one_band_and_valley_in_HSE06": {"electron": {"density_of_states": 0.38, "harmonic_mean": 0.38}, "hole": {"density_of_states": 2.1, "harmonic_mean": 0.9}}}, "notes_on_the_results": {"notes_with_values_in_HSE06_unless_they_name_another_method": ["N_O–Zn_Al(+1) is never the lowest charge (a negative U), by at least 0.12 eV: +2 and 0 are equal at 1.67 eV from the valence band's edge.", "At the other charge's structure N_O–Zn_Al(0) has a lower electronic state than the one whose values are given: by 3.54 eV in HSE06 (net spin 0 μB), 3.60 eV in DD-r²SCAN (net spin 0 μB), 3.84 eV in HISS (net spin 0 μB) and 3.25 eV in r²SCAN (net spin 0 μB).", "In HSE06 the level stops moving along the line before it reaches the valence band. An excited state, which an extended curve may follow, or other motions could still take it there, so this doesn't show that holes are captured slowly.", "In HSE06, DD-r²SCAN, HISS and r²SCAN the carrier changes its orbital on the defect between the minima. The curves keep to one orbital, so barriers beyond that change are less sure.", "In HSE06, DD-r²SCAN, HISS and r²SCAN an atom moves by over 0.6 Å, so one straight vibration describes the change only roughly.", "In DD-r²SCAN the range of the electron's barrier includes an extension from a point at which two orbitals seem to mix, which tends to be too high."]}, "run_times": ["HSE06 relaxation and search for lower electronic states in our DFT code, 3 runs (190 atoms): 22 to 50 s each on one H100.", "HSE06 in our DFT code: both charges' relaxations, the points of both curves, and the searches for lower electronic states (190 atoms): 320 s on one H100.", "HSE06 relaxation of the perfect supercell, and band edges in the primitive cell, in our DFT code (190 atoms): 22 s on one H200.", "HSE06 electron–phonon couplings with the band edges in our DFT code (190 atoms): 138 s on one H100.", "DD-r²SCAN in our DFT code: both charges' relaxations, the points of both curves, and the searches for lower electronic states (190 atoms): 436 s on one H100.", "DD-r²SCAN relaxation of the perfect supercell, and band edges in the primitive cell, in our DFT code (190 atoms): 14 s on one H200.", "HISS in our DFT code: both charges' relaxations, the points of both curves, and the searches for lower electronic states (190 atoms): 361 s on one H100.", "HISS relaxation of the perfect supercell, and band edges in the primitive cell, in our DFT code (190 atoms): 28 s on one H200.", "r²SCAN in our DFT code: both charges' relaxations, the points of both curves, and the searches for lower electronic states (190 atoms): 1,163 s on 32 vCPUs (AMD EPYC 9755).", "r²SCAN relaxation of the perfect supercell, and band edges in the primitive cell, in our DFT code (190 atoms): 12 s on 32 vCPUs (AMD EPYC)."]}